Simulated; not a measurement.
{"formula": "HfTiPd2Cu2In2", "space_group": "P-4m2", "property": "surface energy and work function", "of": {"face": "(0 0 1)", "terminations": ["TiIn, with PdCu at 1.55 Å beneath it as cut", "PdCu, with HfIn at 1.66 Å beneath it as cut"]}, "method": {"name": "r²SCAN on a slab", "program": "dft", "known_error": "In our r²SCAN tests, work functions were 0.2 eV too low on average and up to 0.7 (37 faces of 16 crystals), and five elements' mean surface energies within 21% of measurement; compounds' are untested."}, "notes": ["The surface stress is rough: in our test on one face of a metal, it went from 0.8 to 1.9 N/m with the mesh and the thickness.", "The cut breaks 9.9 Cu–In (2.73 Å), 9.9 Pd–Cu (3.11 Å), 9.9 Pd–In (2.74 Å), 9.9 Ti–Cu (2.73 Å), 9.9 Ti–Pd (2.74 Å), 4.9 Hf–In (3.21 Å) and 4.9 Ti–In (3.21 Å) bonds per nm², for the two new faces together.", "The slab's two sides differ, so its energy and stress are their means, and any pair of numbers is in the order of the terminations.", "The slab is bare and stoichiometric. A learned potential (PET-OMat) chose its cut and starting positions, from which r²SCAN relaxed it, with its middle held. A reconstruction may have been missed, and no other thickness was tried.", "The values leave out spin–orbit coupling."], "values": {"mean_surface_energy_J_per_m2": 1.81, "work_function_eV": [4.2, 4.41], "mean_tensile_surface_stress_averaged_over_directions_N_per_m": 2.6, "outer_atoms_move_out_from_slab_middle_A": [{"Ti": -0.13, "In": 0.17}, {"Pd": -0.1, "Cu": -0.1}]}, "structure": {"cell": {"a": 4.502, "c": 6.425}, "sites": [["Hf", "1a", 0, 0, 0], ["Ti", "1c", 0.5, 0.5, 0.5], ["Pd", "2g", 0, 0.5, 0.2564], ["Cu", "2g", 0, 0.5, 0.7398], ["In", "1b", 0.5, 0.5, 0], ["In", "1d", 0, 0, 0.5]], "relaxed_in": "r²SCAN", "starting_structure": "a calculated one from the Open Quantum Materials Database", "slab": {"atoms": 16, "thickness_A": 12.9, "surface_cell": {"a": 4.5, "b": 4.5, "gamma": 90.0}}}, "ground_state": {"method": "r²SCAN", "program": "dft", "energy_above_hull_meV_per_atom": 21, "magnetic_order": "none"}, "notes_on_the_results": {"notes": ["Another cut of this face gives 1.87 J/m², as the mean of its two sides."]}, "run_times": {"this_property": ["The learned potential PET-OMat, first guess at the structure, which DFT may not use (8 atoms): 8 s on 4 vCPUs (AMD EPYC).", "The learned potential PET-OMat, screening and relaxations of candidate slabs, 4 runs (at most 112 atoms): from 18 s (1 face) to 3.5 min (13 faces) on 16 vCPUs, summing to 5.7 min.", "r²SCAN relaxation in a fixed cell, 5 runs (cell with vacuum): from 22 s (16 atoms, 64 k-points, 4 steps) to 73 s (32 atoms, 36 k-points, 4 steps) on 16 vCPUs (AMD EPYC), summing to 3.5 min.", "r²SCAN single point, 6 runs: from 25 s (16 atoms, 144 k-points, cell with vacuum) to 1.8 min (24 atoms, 84 k-points, cell with vacuum) on 16 vCPUs, summing to 4.8 min.", "r²SCAN single point, 3 runs (8 atoms): from 63 s (1,584 k-points) to 2.5 min (1,512 k-points) on 4 vCPUs (Intel Xeon), summing to 5.2 min.", "Together these used 4.1 vCPU-hours.", "These runs were for 5 cuts of its faces together."]}}